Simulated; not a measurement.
{"formula": "Sr3Pa2PuP6", "space_group": "C2/m", "property": "electric field gradients and quadrupole couplings", "method": {"name": "r²SCAN+rVV10", "program": "dft", "known_error": "In our tests on 74 crystals, none a known magnet or with a U, 83 quadrupole couplings lay typically 10% from the measured ones, but small ones can be far off, and in four salts with nearly degenerate d orbitals Fe's Mössbauer splittings were mostly 1.6 to 3 times too large."}, "notes": ["The gradients are for atoms at rest. Vzz is the tensor's principal value of largest size. A coupling is the size of eQVzz/h, for the isotope's tabulated quadrupole moment Q (Stone, IAEA, INDC(NDS)-0833, 2021). A site's number counts its element's sites in the structure's order.", "Spin–orbit coupling is left out, which can move the gradients at and beside Pa and Pu. In our tests it moved some heavy elements' by next to nothing, and Bi's in Bi₂Se₃ by over half.", "The gradients are those of the magnetic state, whose order, uneven filling of the orbitals or slight distortion can give a site a gradient or an asymmetry that the structure's symmetry forbids. Where it makes a site's atoms differ, the largest is given. An NQR line leaves out the hyperfine field of that order, which would split it.", "The remaining notes are on the crystal's structure and ground state.", "Few compounds of Pa have been made, so a missing competing phase is likelier than usual.", "A partly filled 5f shell has several states in r²SCAN, and a calculation can end in one that is up to 0.1 eV per atom above the lowest, with another gap and another ranking of the magnetic orders. In our tests, r²SCAN's volumes for metals with moments on plutonium ran from 6% too small to 10% too large.", "The ground state's moments on plutonium are the spins alone, without the orbital moments that spin–orbit coupling brings. The real moments on plutonium, and their order, may be quite different, and in many such metals they vanish.", "DFT can miss strong correlation in the 5f bands of protactinium and plutonium, so the real states at the Fermi level may be quite different.", "r²SCAN+rVV10 can give a metal moments that are too large, or that the real one lacks, and can choose the wrong order."], "caution": "Some of these results are doubtful; see the notes after them.", "structure": {"cell": {"a": 7.176, "b": 12.435, "c": 7.311, "beta": 109.13}, "sites": [["Sr", "2a", 0, 0, 0], ["Sr", "4g", 0, 0.3355, 0], ["Pa", "4h", 0, 0.167, 0.5], ["Pu", "2d", 0, 0.5, 0.5], ["P", "4i", 0.2282, 0, 0.7169], ["P", "8j", 0.244, 0.3282, 0.717]], "relaxed_in": "r²SCAN+rVV10", "starting_structure": "a calculated one from the Alexandria database"}, "values": {"sites": {"Sr1": {"Vzz_1e21_V_per_m2": -3.27, "asymmetry": 0.02, "Vzz_axis": "at 27° to its shortest bond (to P)", "isotope": "87Sr", "quadrupole_coupling_size_MHz": 24.1, "highest_NQR_line_MHz": 4.02}, "Sr2": {"Vzz_1e21_V_per_m2": -2.7, "asymmetry": 0.16, "Vzz_axis": "at 45° to its shortest bond (to P)", "isotope": "87Sr", "quadrupole_coupling_size_MHz": 19.9, "highest_NQR_line_MHz": 3.31}, "Pa": {"Vzz_1e21_V_per_m2": null}, "Pu": {"Vzz_1e21_V_per_m2": null}, "P1": {"Vzz_1e21_V_per_m2": -0.89, "asymmetry": 0.74}, "P2": {"Vzz_1e21_V_per_m2": -0.86, "asymmetry": 0.88}}}, "ground_state": {"method": "r²SCAN+rVV10", "program": "dft", "energy_above_hull_meV_per_atom": 17, "magnetic_order": "ferromagnetic"}, "notes_on_the_results": {"notes": ["In 10²¹ V/m², Vzz comes out as +11.0 (asymmetry 0.01) at Pa and +14.6 (asymmetry 0.01) at Pu. That isn't given as a value, since the f shell may be partly filled, and this calculation can't be relied on for which of its orbitals are filled.", "At P1 and P2, a coarser mesh of k-points may change the gradient by up to a quarter, or by 0.04 × 10²¹ V/m² where it is small.", "Where the asymmetry is near 1, Vzz's sign and axis say little."]}, "run_times": {"this_property": ["r²SCAN+rVV10 single point with electric field gradients, 2 runs (12 atoms, spin-polarised): 1.9 min (288 k-points) and 8.3 min (600 k-points) on 16 vCPUs."]}}